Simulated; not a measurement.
{"formula": "ScMn2", "space_group": "P6_3/mmc", "property": "relaxed structure and ground state", "method": {"name": "revPBE+D3", "program": "dft", "in_general": "The crystal is relaxed with density functional theory in a plane-wave PAW code, using revPBE+D3, with spin. That is revPBE, a GGA functional, with the D3(BJ) correction for dispersion forces. DFT starts from a learned potential's guess (PET-MAD or PET-OMat) where that lies near the starting structure, and from the starting structure too where the guess goes far. A few collinear magnetic orders are tried wherever a moment survives, and the relaxation keeps the starting symmetry unless such an order lowers it. All this is at 0 K, for perfectly ordered crystals, without zero-point energy, spin–orbit coupling or a Hubbard U."}, "structure": {"cell": {"a": 4.82, "c": 8.036}, "sites": [["Sc", "4f", "1/3", "2/3", 0.0636], ["Mn", "2a", 0, 0, 0], ["Mn", "6h", 0.829, 0.658, 0.25]], "relaxed_in": "revPBE+D3", "starting_structure": "a calculated one from the Materials Project", "before_relaxation": {"space_group": "P6_3/mmc", "cell": {"a": 5.342, "c": 8.235}, "sites": [["Sc", "4f", "1/3", "2/3", 0.0659], ["Mn", "2a", 0, 0, 0], ["Mn", "6h", 0.829, 0.658, 0.25]]}}, "values": {"volume_Å3_per_atom": 13.47, "density_g_per_cm3": 6.36, "formation_energy_eV_per_atom": -0.208, "band_gap_eV": 0.0, "magnetic_order": "antiferromagnetic", "net_spin_moment_μB_per_formula_unit": 0.0, "largest_atomic_spin_moment_μB": 1.41}, "notes_on_the_results": {"notes": ["Relaxed ScMn₂: space group P6_3/mmc, 12 atoms in the primitive cell, 13.47 Å³ per atom, 6.36 g/cm³", "Neighbours: Sc has 12 Mn (3 at 2.83, 6 at 2.84 and 3 at 2.86 Å) and 4 Sc (3 at 2.96 and 1 at 3.00 Å). Mn1 has 6 Mn at 2.46 Å and 6 Sc at 2.83 Å [icosahedron]. Mn2 has 6 Mn (2 at 2.35, 2 at 2.46 and 2 at 2.47 Å) and 6 Sc (4 at 2.84 and 2 at 2.86 Å) [icosahedron].", "DFT ends in this structure both from the starting structure and from a learned potential's guess.", "Formation energy: −0.208 eV per atom, from hcp Sc (space group P6_3/mmc) and antiferromagnetic γ-Mn (space group I4/mmm, not its usual form).", "Magnetism: antiferromagnetic, with no net moment. Spins are opposed in all of the Mn1–Mn1 pairs at 4.02 Å and in 2/3 at 4.82 Å. The spins form alternating (102) layers, 2.9 Å apart. The moments within atomic spheres, whose radii are about 0.4 of each atom's shortest bond and so grow with it, are Mn1 ±1.41 μB.", "This is the lowest state found from 22 collinear starts. On the structure relaxed from parallel spins, rougher runs with fewer k-points give the states these energies in meV per magnetic atom, by the share of Mn1–Mn1 pairs that are opposed: this order (all at 3.97 Å and 2/3 at 4.83 Å), −17.0; all at 3.97 Å and none at 4.83 Å (1.1 μB on Mn), −10.1; no moments, 0. With each relaxed and with the full k-points, this state lies 23 meV per magnetic atom below the state without moments. The atoms that count as magnetic here are 1/4 of the Mn.", "Band gap (revPBE+D3): none, so it is a metal. The density of states at the Fermi level, averaged over about 0.1 eV, is 1.00 per eV per atom."]}, "run_times": {"this_calculation": ["revPBE+D3 single point, 15 runs: from 5 s (12 atoms, 320 k-points, light settings) to 75 s (24 atoms, 192 k-points, spin-polarised, light settings) on 4 vCPUs, summing to 4.7 min.", "revPBE+D3 single point, 8 runs (spin-polarised): from 12 s (12 atoms, 245 k-points, light settings) to 40 s (24 atoms, 350 k-points) on 16 vCPUs (AMD EPYC), summing to 3.1 min.", "revPBE+D3 relaxation, 5 runs (12 atoms): from 6 s (144 k-points, 2 steps) to 30 s (100 k-points, spin-polarised, 13 steps) on 4 vCPUs (AMD EPYC), summing to 88 s.", "revPBE+D3 relaxation, 8 runs: from 12 s (24 atoms, 128 k-points, 4 steps) to 62 s (24 atoms, 108 k-points, spin-polarised, 9 steps) on 16 vCPUs (AMD EPYC), summing to 5.1 min.", "revPBE+D3 single point, 5 runs (12 atoms, spin-polarised): from 75 s (245 k-points, light settings) to 1.9 min (240 k-points, light settings) on 4 vCPUs (AMD EPYC), summing to 8.2 min.", "revPBE+D3 single point, 3 runs (24 atoms, 120 k-points, spin-polarised, light settings): 29 s to 2.0 min each on 16 vCPUs (AMD EPYC), summing to 4.4 min.", "revPBE+D3 single point with band energies (24 atoms, 350 k-points, bands at 145 k-points, spin-polarised): 67 s on 16 vCPUs (AMD EPYC).", "s-dftd3, D3 dispersion energies at several volumes (12 atoms): 1 s on 4 vCPUs (AMD EPYC).", "Together these used 4.6 vCPU-hours."]}}